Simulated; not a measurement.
{"material": "amorphous Al₅₈B₄₂ oxynitride with 24% N", "family": "silicate glasses and oxynitrides", "design": {"base": "B", "second": "Al", "second_percent": 58, "third": null, "third_percent": 0, "fourth": null, "fourth_percent": 0, "nitrogen": 24}, "nominal_atomic_percent": {"Al": 24.79, "B": 17.95, "N": 13.74, "O": 43.51}, "method": "One cell of this glass, which learned potentials quenched from the melt and DFT then relaxed. One cell's values scatter about the glass's. Springs kept the hot anions from pairing. So fast a quench leaves more disorder than a real glass has, and the composition may really crystallise or unmix. VASP then calculated the cells in r²SCAN+rVV10 at one k-point, without spin. A cell counts as relaxed if no force is over 0.15 eV/Å. A learned potential proposes how the ions follow a strain or a field, and directions in which it slides are pinned. That can leave one cell's modulus a fifth too high. The moduli are Voigt's averages, an upper bound. Neighbours are counted within 1.32 times the cation's usual distance to its three nearest anions, and their means are over the cations. The mean bond length averages each kind of bond's median. The formation energy is from the elements' crystals and molecules, whose runs had their own cutoff and k-meshes, with no correction. The electrons' responses are plain r²SCAN's. The spectrum is of independent electrons on a finer mesh, with the empty bands raised by HSE06's shift. Tauc's line is fitted where α is 30,000 to 200,000 per cm, and no gap is given where it ends well below the cells' lowest transitions. The index is at 633 nm, from ε∞ in a finite field, with that spectrum's dispersion.", "check_against_measurements": {"summary": "Against measurements on dense films and bulk glasses of oxides and oxynitrides, this method's mean error, and its root-mean-square error in a change, were: density 1% low and 5% (45 cases); Young's modulus 18% low and 21% (29 cases); index 1% high and 3% (34 cases); dielectric constant κ 3% low and 37% (76 cases); Tauc gap 13% low and 23% (31 cases, and 1 with no value). Over amorphous materials of all sorts, they were 1% high and 2% for 50 bond lengths, and 1% high and 13% for 53 coordination numbers. No formation energy or thermal conductivity was compared.", "properties": {"density": {"bar": "met", "least_change_taken_as_resolved": "12%"}, "Young's modulus": {"bar": "missed, with an error in a change of 21% (23% among films), against a bar of 11% and 64% for predicting no change", "least_change_taken_as_resolved": "26%"}, "refractive index": {"bar": "missed, with an error in a change of 4.1% among films, against a bar of 3.5% and 19% for predicting no change", "least_change_taken_as_resolved": "7%"}, "dielectric constant κ": {"bar": "missed, with an error in a change of 37% (45% among films), against a bar of 15% and 90% for predicting no change", "least_change_taken_as_resolved": "57%"}, "Tauc gap": {"bar": "missed, with an error in a change of 23%, against a bar of 9% and 39% for predicting no change", "least_change_taken_as_resolved": "26%"}, "mean bond length": {"bar": "missed, with an error in a change of 2.7% among films, against a bar of 2% and 22% for predicting no change", "least_change_taken_as_resolved": "4%"}, "mean coordination number": {"bar": "missed, with an error in a change of 13% (15% among films), against a bar of 10% and 69% for predicting no change", "least_change_taken_as_resolved": "17%"}}}, "atoms_in_the_cell": {"Al": 24, "B": 17, "N": 13, "O": 42}, "density_g_per_cm3": 2.825, "youngs_modulus_gpa": 152.606, "mean_coordination": 3.951, "mean_bond_length_angstrom": 1.697, "formation_energy_ev_per_atom": -2.472, "static_dielectric_constant": 7.512, "refractive_index": 1.728, "tauc_gap_ev": 5.413, "bulk_modulus_gpa": 117.068, "shear_modulus_gpa": 59.484, "electronic_dielectric_constant": 2.931, "hse06_gap_between_levels_at_gamma_ev": 4.665, "failures": [], "structure_from_the_learned_potential": {"cubic_cell_side_angstrom": 9.981, "positions_angstrom": {"Al": [[5.653, 0.506, 2.469], [6.013, 3.171, 2.888], [8.025, 9.389, 7.047], [3.708, 3.24, 8.0], [5.384, 4.39, 5.828], [1.741, 1.816, 6.427], [8.856, 8.34, 2.674], [4.414, 7.792, 2.378], [0.212, 6.3, 0.41], [0.097, 3.457, 4.309], [8.692, 1.584, 2.174], [5.982, 1.541, 7.302], [4.262, 0.193, 9.885], [7.377, 5.906, 4.095], [2.409, 1.895, 3.185], [1.028, 8.823, 5.48], [6.378, 6.599, 7.132], [3.697, 0.13, 6.955], [1.323, 7.387, 3.299], [6.053, 7.709, 0.366], [7.895, 2.217, 5.337], [9.916, 8.245, 8.396], [3.888, 7.238, 5.422], [3.889, 7.319, 8.219]], "B": [[3.89, 3.151, 0.924], [9.621, 3.173, 7.274], [5.171, 1.879, 4.744], [0.647, 1.188, 8.667], [2.799, 3.724, 5.389], [6.266, 8.348, 4.004], [1.076, 1.083, 1.044], [2.633, 5.087, 9.663], [1.703, 4.27, 1.795], [1.837, 9.058, 9.677], [8.198, 3.786, 0.349], [5.493, 5.169, 1.856], [8.305, 9.073, 0.368], [9.844, 5.485, 2.966], [8.729, 5.288, 8.633], [2.434, 9.393, 2.134], [6.625, 3.999, 8.422]], "N": [[0.297, 1.916, 7.502], [4.951, 3.938, 1.586], [0.845, 4.471, 2.911], [7.563, 1.075, 6.665], [5.546, 3.434, 7.573], [8.716, 9.797, 1.512], [6.205, 2.904, 4.779], [1.941, 9.915, 0.916], [1.864, 2.74, 4.785], [1.637, 5.138, 0.667], [5.026, 7.596, 4.059], [5.129, 9.144, 1.257], [9.872, 6.751, 2.249]], "O": [[8.911, 2.137, 3.887], [7.487, 7.643, 3.689], [0.777, 1.575, 2.279], [8.619, 5.112, 0.132], [6.553, 5.027, 2.802], [4.777, 1.195, 5.865], [2.743, 0.129, 3.201], [0.982, 7.887, 9.797], [3.888, 4.276, 4.81], [5.183, 6.472, 1.402], [2.661, 3.209, 1.872], [6.836, 1.753, 2.213], [7.752, 7.809, 0.674], [5.576, 7.255, 8.749], [8.98, 5.206, 4.018], [4.639, 6.1, 6.637], [7.261, 5.233, 8.111], [8.489, 9.256, 8.94], [2.104, 0.131, 5.951], [1.1, 9.815, 8.587], [7.045, 8.07, 6.601], [0.236, 8.708, 3.884], [6.364, 9.679, 3.866], [3.032, 1.626, 7.734], [9.431, 6.519, 8.568], [3.776, 8.369, 6.772], [3.204, 8.778, 9.22], [3.409, 3.868, 9.611], [2.888, 6.021, 8.747], [7.159, 3.317, 9.474], [9.185, 3.409, 5.95], [9.458, 4.146, 8.181], [2.645, 7.954, 2.241], [8.741, 3.106, 1.311], [6.75, 5.507, 5.632], [4.215, 1.789, 0.648], [4.567, 1.742, 3.477], [0.603, 1.728, 9.916], [2.602, 3.859, 6.757], [9.72, 8.657, 6.679], [5.103, 0.364, 8.296], [2.108, 7.341, 4.921]]}}, "structure_relaxed_by_dft": {"cubic_cell_side_angstrom": 9.968, "positions_angstrom": {"Al": [[5.642, 0.507, 2.466], [6.012, 3.171, 2.883], [8.011, 9.382, 7.035], [3.705, 3.225, 7.994], [5.376, 4.398, 5.815], [1.754, 1.819, 6.418], [8.831, 8.335, 2.666], [4.406, 7.774, 2.379], [0.211, 6.298, 0.405], [0.103, 3.459, 4.297], [8.686, 1.589, 2.18], [5.982, 1.531, 7.294], [4.293, 0.181, 9.863], [7.367, 5.897, 4.087], [2.428, 1.888, 3.176], [1.024, 8.815, 5.456], [6.37, 6.597, 7.12], [3.695, 0.12, 6.939], [1.313, 7.366, 3.294], [6.052, 7.69, 0.368], [7.893, 2.231, 5.338], [9.913, 8.242, 8.373], [3.869, 7.21, 5.42], [3.878, 7.314, 8.22]], "B": [[3.889, 3.136, 0.919], [9.618, 3.178, 7.274], [5.165, 1.882, 4.739], [0.637, 1.189, 8.657], [2.797, 3.724, 5.363], [6.252, 8.335, 4.031], [1.053, 1.077, 1.057], [2.62, 5.075, 9.642], [1.708, 4.264, 1.795], [1.833, 9.049, 9.676], [8.184, 3.794, 0.364], [5.48, 5.153, 1.844], [8.298, 9.079, 0.37], [9.828, 5.475, 2.955], [8.709, 5.293, 8.618], [2.42, 9.373, 2.137], [6.612, 3.99, 8.412]], "N": [[0.308, 1.921, 7.49], [4.954, 3.92, 1.567], [0.874, 4.49, 2.926], [7.569, 1.089, 6.662], [5.542, 3.422, 7.566], [8.715, 9.802, 1.507], [6.201, 2.903, 4.774], [1.908, 9.892, 0.932], [1.872, 2.734, 4.768], [1.63, 5.127, 0.663], [5.016, 7.576, 4.064], [5.138, 9.123, 1.263], [9.847, 6.747, 2.243]], "O": [[8.902, 2.125, 3.893], [7.481, 7.631, 3.694], [0.778, 1.585, 2.293], [8.598, 5.123, 0.14], [6.538, 5.02, 2.801], [4.772, 1.194, 5.862], [2.75, 0.121, 3.2], [0.987, 7.863, 9.775], [3.884, 4.299, 4.791], [5.171, 6.459, 1.393], [2.668, 3.198, 1.867], [6.829, 1.749, 2.214], [7.744, 7.808, 0.692], [5.571, 7.253, 8.736], [8.955, 5.171, 3.995], [4.635, 6.08, 6.636], [7.242, 5.234, 8.104], [8.474, 9.245, 8.919], [2.102, 0.134, 5.932], [1.098, 9.802, 8.579], [7.011, 8.079, 6.57], [0.234, 8.707, 3.864], [6.341, 9.669, 3.872], [3.037, 1.608, 7.73], [9.412, 6.525, 8.55], [3.754, 8.347, 6.768], [3.21, 8.774, 9.22], [3.404, 3.856, 9.596], [2.883, 6.006, 8.722], [7.163, 3.307, 9.462], [9.185, 3.421, 5.944], [9.45, 4.155, 8.176], [2.638, 7.926, 2.238], [8.722, 3.129, 1.342], [6.747, 5.504, 5.627], [4.206, 1.764, 0.64], [4.554, 1.758, 3.465], [0.571, 1.716, 9.912], [2.61, 3.831, 6.742], [9.701, 8.653, 6.655], [5.118, 0.345, 8.277], [2.093, 7.323, 4.917]]}}, "run_times": ["melt and quench on the learned potential PET-MAD-S 1.6 (with VASP's single points, to correct its pressure), 6 runs (96 to 103 atoms): 4,920 to 7,022 s each on 4 vCPUs (AMD EPYC).", "r²SCAN+rVV10 relaxation in VASP, 6 runs (96 to 103 atoms): 177 to 453 s each on 16 vCPUs (AMD EPYC, Intel Xeon).", "r²SCAN response to a field in VASP, 4 runs (96 to 98 atoms): 392 to 632 s each on 16 vCPUs (AMD EPYC, Intel Xeon).", "r²SCAN+rVV10 force constants in VASP, 4 runs (96 to 98 atoms): 321 to 579 s each on 16 vCPUs (AMD EPYC).", "r²SCAN+rVV10 elastic constants in VASP, 6 runs (96 to 103 atoms): 442 to 840 s each on 16 vCPUs (AMD EPYC, Intel Xeon).", "HSE06 levels in VASP, 4 runs (96 to 98 atoms): 77 to 129 s each on 16 vCPUs (AMD EPYC, Intel Xeon).", "r²SCAN optical spectrum in VASP, 4 runs (96 to 98 atoms): 283 to 598 s each on 16 vCPUs (AMD EPYC, Intel Xeon)."]}